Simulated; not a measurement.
{"formula": "K2AgGeBr5", "space_group": "Cmc2_1", "property": "electric field gradients and quadrupole couplings", "method": {"name": "r²SCAN+rVV10", "program": "dft", "known_error": "In our tests on 74 crystals, 83 quadrupole couplings of various elements lay typically 10% from the measured ones, and within 25% four times in five, though small ones can be far off."}, "notes": ["The gradients are for atoms at rest. Vzz is the tensor's principal value of largest size. A coupling is the size of eQVzz/h, for the isotope's tabulated quadrupole moment Q (Stone, IAEA, INDC(NDS)-0833, 2021). A site's number counts its element's sites in the structure's order.", "The remaining notes are on the crystal's structure and ground state.", "r²SCAN+rVV10 puts Cu's and Ag's filled d levels too high, so such a compound's gap is typically 1 to 2 eV too narrow, and can close."], "caution": "The crystal's structure or ground state is in some doubt; see the notes after the results.", "values": {"sites": {"K1": {"Vzz_1e21_V_per_m2": -1.57, "asymmetry": 0.35, "isotope": "39K", "quadrupole_coupling_size_MHz": 2.29, "highest_NQR_line_MHz": 1.17}, "K2": {"Vzz_1e21_V_per_m2": -1.0, "asymmetry": 0.77, "isotope": "39K", "quadrupole_coupling_size_MHz": 1.46, "highest_NQR_line_MHz": 0.8}, "Ag": {"Vzz_1e21_V_per_m2": 12.2, "asymmetry": 0.37}, "Ge": {"Vzz_1e21_V_per_m2": -4.75, "asymmetry": 0.25, "isotope": "73Ge", "quadrupole_coupling_size_MHz": 22.5, "highest_NQR_line_MHz": 3.73}, "Br1": {"Vzz_1e21_V_per_m2": 5.94, "asymmetry": 0.3, "Vzz_axis": "along a", "isotope": "79Br", "quadrupole_coupling_size_MHz": 44.4, "highest_NQR_line_MHz": 22.5}, "Br2": {"Vzz_1e21_V_per_m2": -17.5, "asymmetry": 0.47, "Vzz_axis": "along b", "isotope": "79Br", "quadrupole_coupling_size_MHz": 131, "highest_NQR_line_MHz": 67.6}, "Br3": {"Vzz_1e21_V_per_m2": -11.2, "asymmetry": 0.39, "Vzz_axis": "at 88° to its shortest bond (to Ge)", "isotope": "79Br", "quadrupole_coupling_size_MHz": 83.4, "highest_NQR_line_MHz": 42.8}, "Br4": {"Vzz_1e21_V_per_m2": 21.6, "asymmetry": 0.24, "Vzz_axis": "along b (towards a neighbouring Ge)", "isotope": "79Br", "quadrupole_coupling_size_MHz": 162, "highest_NQR_line_MHz": 81.6}, "Br5": {"Vzz_1e21_V_per_m2": 13.6, "asymmetry": 0.31, "Vzz_axis": "towards a neighbouring Ag", "isotope": "79Br", "quadrupole_coupling_size_MHz": 101, "highest_NQR_line_MHz": 51.5}}}, "structure": {"cell": {"a": 4.273, "b": 18.55, "c": 13.602}, "sites": [["K", "4a", 0, 0.1076, 0], ["K", "4a", 0, 0.1293, 0.381], ["Ag", "4a", 0, 0.4573, 0.2329], ["Ge", "4a", 0, 0.2125, 0.6724], ["Br", "4a", 0, 0.0545, 0.6224], ["Br", "4a", 0, 0.2816, 0.0339], ["Br", "4a", 0, 0.3018, 0.3148], ["Br", "4a", 0, 0.3541, 0.6868], ["Br", "4a", 0, 0.4967, 0.9114]], "relaxed_in": "r²SCAN+rVV10", "starting_structure": "a calculated one from the Alexandria database"}, "ground_state": {"method": "r²SCAN+rVV10", "program": "dft", "energy_above_hull_meV_per_atom": 25, "magnetic_order": "none"}, "notes_on_the_results": {"notes": ["By Löwdin's projections, Br2's p orbital along the axis of Vzz holds 1.94 electrons, and the two across it 1.76 each on average; Br4's p orbital along the axis of Vzz holds 1.66 electrons, and the two across it 1.92 each on average; Br5's p orbital along the axis of Vzz holds 1.83 electrons, and the two across it 1.94 each on average. These counts move charge from anions to cations, so they compare only between sites with like neighbours, and to about 0.03 electron. In our tests such counts followed large changes of a gradient, but not always those of about 10%.", "The remaining notes are on the crystal's structure and ground state.", "The crystal's relaxation moved far from the starting structure."]}, "run_times": {"this_property": ["r²SCAN+rVV10 single point with electric field gradients (18 atoms, 80 k-points): 20 s on 16 vCPUs (Intel Xeon).", "r²SCAN+rVV10 single point (18 atoms, 80 k-points): 37 s on 16 vCPUs (Intel Xeon).", "Together these used 15 vCPU-minutes."]}}